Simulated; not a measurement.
{"formula": "Cd6SnO8", "space_group": "Fm-3m", "property": "spin–orbit splittings at the band edges", "method": {"name": "r²SCAN with spin–orbit coupling", "program": "dft", "known_error": "In our tests on 11 semiconductors with no atom heavier than tellurium, r²SCAN's split-off energies were typically 5% under the measured ones (in Carrier and Wei, arXiv:cond-mat/0403409), while its gaps are usually too narrow, and its spin splittings have had only one test against measurement (Sakano et al., arXiv:1205.3005)."}, "notes": ["The bands, and so the gap, were made self-consistent with spin–orbit coupling, with no atom moved.", "The crystal has an inversion, which with time reversal keeps every level twofold, so no band's spins are split.", "The remaining notes are on the crystal's structure and ground state.", "The gap of an oxide of Zn, Cd, In or tetravalent Sn in r²SCAN is often half the real one."], "caution": "Some of these results are doubtful; see the notes after them.", "values": {"r²SCAN_gap_without_the_coupling_eV": 0.57, "r²SCAN_gap_with_the_coupling_eV": 0.55, "valence_top_at": "Γ", "conduction_bottom_at": "Γ", "valence_spin_splitting_meV": 0, "valence_spin_splitting_coefficient_α_eV_Å": 0, "conduction_spin_splitting_meV": 0, "conduction_spin_splitting_coefficient_α_eV_Å": 0}, "structure": {"cell": {"a": 9.37}, "sites": [["Cd", "24d", 0, 0.25, 0.25], ["Sn", "4a", 0, 0, 0], ["O", "8c", 0.25, 0.25, 0.25], ["O", "24e", 0.2224, 0, 0]], "relaxed_in": "r²SCAN", "starting_structure": "a calculated one from the Open Quantum Materials Database"}, "ground_state": {"method": "r²SCAN", "program": "dft", "energy_above_hull_meV_per_atom": 15, "magnetic_order": "none"}, "notes_on_the_results": {"notes": ["Without the coupling, the valence edge at Γ is a threefold level. With it, the second pair of levels there lies 20 meV lower than the first, and the third 20 meV lower. The closest fit to one threefold level has a split-off energy of 20 meV, with the reverse of the coupling's sign in p orbitals. That doesn't count as a value, since without the coupling another level lies only 125 meV beyond it, and may be among those pairs.", "Without the coupling, the conduction edge isn't a threefold level that lies clear of the other bands, so it gets no split-off energy."]}, "run_times": {"this_property": ["r²SCAN+SOC single point with band energies (15 atoms, 4×4×4 k-mesh, with a search for the band edges over many further k-points): 14 s on 16 vCPUs (Intel Xeon)."]}}